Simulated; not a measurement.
{"material": "amorphous Hf₄₇Al₃₁La₁₃Si₉ oxide", "family": "amorphous high-κ oxides", "design": {"base": "Hf", "second": "Si", "second_percent": 9, "third": "La", "third_percent": 13, "fourth": "Al", "fourth_percent": 31, "nitrogen": 0}, "nominal_atomic_percent": {"Al": 11.15, "Hf": 16.91, "La": 4.68, "O": 64.03, "Si": 3.24}, "method": "One cell of this glass, which learned potentials quenched from the melt and DFT then relaxed. One cell's values scatter about the glass's. Springs kept the hot anions from pairing. So fast a quench leaves more disorder than a real glass has, and the composition may really crystallise or unmix. VASP then calculated the cells in r²SCAN+rVV10 at one k-point, without spin. A cell counts as relaxed if no force is over 0.15 eV/Å. A learned potential proposes how the ions follow a strain or a field, and directions in which it slides are pinned. That can leave one cell's modulus a fifth too high. The moduli are Voigt's averages, an upper bound. Neighbours are counted within 1.32 times the cation's usual distance to its three nearest anions, and their means are over the cations. The mean bond length averages each kind of bond's median. The formation energy is from the elements' crystals and molecules, whose runs had their own cutoff and k-meshes, with no correction. The electrons' responses are plain r²SCAN's. The spectrum is of independent electrons on a finer mesh, with the empty bands raised by HSE06's shift. Tauc's line is fitted where α is 30,000 to 200,000 per cm, and no gap is given where it ends well below the cells' lowest transitions. The index is at 633 nm, from ε∞ in a finite field, with that spectrum's dispersion.", "check_against_measurements": {"summary": "Against measurements on dense films and bulk glasses of oxides and oxynitrides, this method's mean error, and its root-mean-square error in a change, were: density 1% low and 5% (45 cases); Young's modulus 18% low and 21% (29 cases); index 1% high and 3% (34 cases); dielectric constant κ 3% low and 37% (76 cases); Tauc gap 13% low and 23% (31 cases, and 1 with no value). Over amorphous materials of all sorts, they were 1% high and 2% for 50 bond lengths, and 1% high and 13% for 53 coordination numbers. No formation energy or thermal conductivity was compared.", "properties": {"density": {"bar": "met", "least_change_taken_as_resolved": "12%"}, "Young's modulus": {"bar": "missed, with an error in a change of 21% (23% among films), against a bar of 11% and 64% for predicting no change", "least_change_taken_as_resolved": "26%"}, "refractive index": {"bar": "missed, with an error in a change of 4.1% among films, against a bar of 3.5% and 19% for predicting no change", "least_change_taken_as_resolved": "7%"}, "dielectric constant κ": {"bar": "missed, with an error in a change of 37% (45% among films), against a bar of 15% and 90% for predicting no change", "least_change_taken_as_resolved": "57%"}, "Tauc gap": {"bar": "missed, with an error in a change of 23%, against a bar of 9% and 39% for predicting no change", "least_change_taken_as_resolved": "26%"}, "mean bond length": {"bar": "missed, with an error in a change of 2.7% among films, against a bar of 2% and 22% for predicting no change", "least_change_taken_as_resolved": "4%"}, "mean coordination number": {"bar": "missed, with an error in a change of 13% (15% among films), against a bar of 10% and 69% for predicting no change", "least_change_taken_as_resolved": "17%"}}}, "atoms_in_the_cell": {"Al": 11, "Hf": 17, "La": 5, "O": 64, "Si": 3}, "density_g_per_cm3": 6.759, "youngs_modulus_gpa": 101.447, "mean_coordination": 5.639, "mean_bond_length_angstrom": 2.082, "formation_energy_ev_per_atom": -3.526, "bulk_modulus_gpa": 95.436, "shear_modulus_gpa": 38.345, "failures": [], "structure_from_the_learned_potential": {"cubic_cell_side_angstrom": 10.81, "positions_angstrom": {"Al": [[7.314, 3.535, 10.04], [5.763, 6.082, 2.603], [4.547, 0.506, 2.999], [9.069, 1.653, 3.572], [1.847, 0.575, 8.026], [4.964, 5.098, 5.332], [0.69, 5.986, 10.545], [1.988, 1.105, 0.083], [9.213, 10.218, 8.573], [7.405, 1.564, 7.685], [2.71, 6.022, 2.411]], "Hf": [[0.293, 5.674, 4.846], [4.773, 8.568, 0.958], [7.825, 6.899, 4.57], [4.237, 3.426, 0.994], [3.185, 10.669, 5.611], [3.224, 3.303, 4.081], [0.094, 7.325, 7.785], [10.491, 2.982, 9.045], [2.706, 8.749, 9.665], [10.527, 7.5, 2.036], [5.232, 5.747, 9.849], [5.735, 0.704, 10.591], [0.653, 2.32, 5.946], [8.165, 7.288, 10.181], [9.589, 1.356, 0.704], [3.59, 7.903, 4.44], [8.872, 4.686, 1.645]], "La": [[7.749, 9.563, 2.195], [6.343, 8.963, 7.445], [10.422, 9.614, 5.256], [4.073, 3.024, 8.142], [8.02, 4.885, 7.26]], "O": [[6.586, 7.829, 0.701], [6.519, 6.963, 8.828], [2.953, 8.097, 7.809], [9.836, 6.127, 0.456], [4.664, 9.237, 5.52], [9.273, 6.556, 8.519], [8.225, 0.102, 7.268], [10.661, 7.436, 5.793], [1.838, 10.644, 9.589], [1.46, 2.284, 8.056], [5.049, 0.869, 4.677], [6.517, 5.737, 5.735], [0.816, 9.046, 2.791], [1.103, 0.27, 6.482], [7.423, 5.42, 2.789], [10.242, 5.649, 2.935], [4.722, 9.744, 10.034], [3.994, 2.063, 2.551], [0.476, 4.693, 9.456], [3.981, 6.616, 5.93], [1.558, 6.012, 6.966], [8.049, 9.072, 9.211], [7.473, 5.245, 10.695], [10.477, 9.255, 7.78], [2.772, 4.244, 2.271], [3.767, 3.945, 5.99], [6.092, 2.715, 0.317], [3.968, 5.643, 8.218], [5.111, 5.315, 1.139], [9.84, 0.75, 9.53], [9.291, 8.497, 0.795], [9.408, 2.889, 2.406], [9.179, 8.085, 3.482], [3.705, 1.575, 10.74], [9.453, 0.304, 2.482], [1.423, 0.554, 1.649], [8.978, 3.213, 0.022], [9.119, 5.437, 5.291], [0.638, 2.214, 10.752], [6.086, 4.143, 8.805], [10.064, 1.385, 4.947], [3.944, 7.309, 10.397], [6.231, 7.635, 3.421], [3.522, 0.5, 7.462], [1.245, 3.882, 4.764], [7.845, 8.318, 5.917], [5.465, 3.443, 4.291], [7.688, 0.523, 0.434], [1.88, 6.576, 3.907], [2.102, 9.003, 5.232], [4.403, 5.599, 3.721], [5.438, 10.444, 1.763], [7.369, 1.516, 3.893], [2.683, 9.287, 0.883], [10.221, 3.451, 7.035], [6.66, 2.404, 6.333], [8.262, 2.841, 8.582], [2.437, 1.643, 4.838], [3.807, 7.499, 2.371], [3.218, 10.171, 3.268], [1.07, 7.486, 9.631], [6.041, 1.129, 8.708], [1.468, 6.473, 1.222], [3.671, 4.177, 10.124]], "Si": [[1.97, 9.962, 2.174], [6.182, 2.089, 4.816], [3.063, 6.541, 7.272]]}}, "structure_relaxed_by_dft": {"cubic_cell_side_angstrom": 10.805, "positions_angstrom": {"Al": [[7.31, 3.535, 10.045], [5.752, 6.125, 2.581], [4.549, 0.495, 2.995], [9.067, 1.655, 3.577], [1.845, 0.568, 8.026], [4.949, 5.081, 5.307], [0.697, 5.978, 10.545], [1.985, 1.113, 0.087], [9.207, 10.219, 8.574], [7.395, 1.58, 7.679], [2.716, 6.015, 2.416]], "Hf": [[0.312, 5.664, 4.864], [4.771, 8.574, 0.934], [7.818, 6.89, 4.571], [4.232, 3.427, 0.999], [3.192, 10.645, 5.615], [3.198, 3.276, 4.074], [0.102, 7.326, 7.786], [10.478, 2.976, 9.035], [2.695, 8.753, 9.647], [10.528, 7.488, 2.047], [5.224, 5.749, 9.847], [5.731, 0.714, 10.587], [0.654, 2.304, 5.953], [8.17, 7.28, 10.177], [9.586, 1.368, 0.712], [3.64, 7.888, 4.417], [8.866, 4.691, 1.65]], "La": [[7.75, 9.558, 2.184], [6.343, 8.963, 7.459], [10.428, 9.601, 5.244], [4.066, 3.018, 8.144], [7.989, 4.909, 7.272]], "O": [[6.58, 7.798, 0.708], [6.525, 6.951, 8.813], [2.916, 8.076, 7.792], [9.837, 6.123, 0.463], [4.686, 9.229, 5.527], [9.268, 6.561, 8.511], [8.206, 0.104, 7.278], [10.671, 7.435, 5.793], [1.824, 10.644, 9.594], [1.456, 2.278, 8.044], [5.042, 0.871, 4.671], [6.505, 5.716, 5.71], [0.819, 9.038, 2.791], [1.108, 0.256, 6.482], [7.416, 5.463, 2.777], [10.238, 5.641, 2.945], [4.724, 9.752, 10.012], [3.987, 2.044, 2.539], [0.465, 4.694, 9.453], [3.981, 6.598, 5.921], [1.551, 5.983, 6.946], [8.054, 9.069, 9.228], [7.478, 5.244, 10.686], [10.477, 9.252, 7.792], [2.772, 4.239, 2.277], [3.757, 3.928, 5.98], [6.093, 2.719, 0.329], [3.968, 5.631, 8.208], [5.109, 5.312, 1.137], [9.831, 0.768, 9.518], [9.285, 8.483, 0.804], [9.4, 2.896, 2.416], [9.168, 8.083, 3.482], [3.7, 1.588, 10.72], [9.452, 0.307, 2.489], [1.443, 0.557, 1.659], [8.969, 3.216, 0.031], [9.122, 5.455, 5.304], [0.634, 2.218, 10.751], [6.083, 4.139, 8.81], [10.05, 1.375, 4.957], [3.952, 7.322, 10.358], [6.2, 7.663, 3.45], [3.519, 0.493, 7.473], [1.24, 3.859, 4.763], [7.848, 8.294, 5.937], [5.441, 3.448, 4.265], [7.686, 0.525, 0.424], [1.881, 6.574, 3.904], [2.129, 8.985, 5.217], [4.397, 5.63, 3.708], [5.434, 10.438, 1.747], [7.362, 1.527, 3.881], [2.682, 9.266, 0.875], [10.216, 3.457, 7.025], [6.638, 2.414, 6.327], [8.257, 2.852, 8.579], [2.426, 1.616, 4.833], [3.823, 7.481, 2.337], [3.236, 10.14, 3.263], [1.066, 7.482, 9.639], [6.034, 1.15, 8.705], [1.472, 6.46, 1.231], [3.662, 4.187, 10.124]], "Si": [[1.98, 9.948, 2.173], [6.171, 2.1, 4.804], [3.058, 6.519, 7.256]]}}, "run_times": ["melt and quench on the learned potential PET-MAD-S 1.6 (with VASP's single points, to correct its pressure), 6 runs (100 to 103 atoms): 5,122 to 7,301 s each on 4 vCPUs (AMD EPYC, Intel Xeon).", "r²SCAN+rVV10 relaxation in VASP, 6 runs (100 to 103 atoms): 490 to 1,440 s each on 16 vCPUs (AMD EPYC).", "r²SCAN response to a field in VASP, 4 runs (100 to 103 atoms): 1,271 to 3,599 s each on 16 vCPUs (AMD EPYC, Intel Xeon).", "r²SCAN+rVV10 force constants in VASP, 4 runs (100 to 103 atoms): 612 to 1,313 s each on 16 vCPUs (AMD EPYC, Intel Xeon).", "r²SCAN+rVV10 elastic constants in VASP, 6 runs (100 to 103 atoms): 1,021 to 4,231 s each on 16 vCPUs (AMD EPYC, Intel Xeon).", "HSE06 levels in VASP, 4 runs (100 to 103 atoms): 265 to 402 s each on 16 vCPUs (AMD EPYC).", "r²SCAN optical spectrum in VASP, 4 runs (100 to 103 atoms): 524 to 1,551 s each on 16 vCPUs (AMD EPYC, Intel Xeon)."]}